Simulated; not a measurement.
{"material": "amorphous Ti₄₀La₃₄Al₂₆ oxide", "nominal_atomic_percent": {"Al": 9.63, "La": 12.59, "O": 62.96, "Ti": 14.81}, "how_its_cells_were_made": "The learned potential PET-MAD-S 1.6 cooled 6 melts of about 99 atoms (starting temperature 3500 to 4200 K) at 78 to 92 K/ps, with its pressure corrected to DFT's, to 45% of their starting temperature, and then to 300 K in a few ps. VASP, in r²SCAN+rVV10 without spin, then relaxed each glass's atoms and volume at 0 K. Springs kept the hot anions from pairing. So fast a quench leaves more disorder than a real glass has, and the composition may really crystallise or unmix.", "cell": "Number 6 of 6. One cell's values scatter about the glass's.", "atoms_in_the_cell": {"Al": 9, "La": 13, "O": 61, "Ti": 14}, "structure": {"method": "A learned potential's quench, last relaxed in r²SCAN+rVV10 by our DFT code.", "cubic_cell_side_angstrom": 10.907, "positions_angstrom": {"Al": [[4.17, 10.46, 0.3], [5.14, 0.23, 3.09], [1.29, 3.51, 3.48], [10.35, 1.35, 8.95], [9.18, 9.77, 7.15], [3.59, 10.03, 5.32], [0.11, 8.24, 5.54], [0.97, 5.1, 6.13], [1.27, 10.79, 7.19]], "La": [[1.49, 0.2, 2.79], [3.46, 2.31, 5.53], [9.45, 8.06, 10.48], [8.53, 9.17, 3.61], [9.98, 1.87, 5.57], [3.63, 6.12, 4.9], [4.05, 3.72, 1.78], [6.84, 0.38, 9.11], [4.08, 4.55, 8.44], [7.34, 7.21, 7.68], [9.06, 5.5, 4.9], [7.61, 4.13, 10.35], [7.39, 2.45, 2.95]], "O": [[4.76, 5.95, 2.78], [2.59, 4.63, 6.53], [7.95, 1.48, 0.32], [3.56, 3.11, 10.39], [10.17, 6.79, 2.98], [5.02, 2.0, 3.38], [0.43, 6.7, 0.79], [8.31, 6.2, 0.95], [6.42, 4.24, 1.55], [3.22, 6.01, 0.51], [10.07, 4.09, 0.17], [3.38, 8.44, 5.96], [8.83, 9.56, 1.31], [0.36, 1.36, 7.4], [3.98, 8.67, 0.28], [2.0, 10.64, 8.79], [0.12, 9.54, 6.75], [7.59, 5.15, 6.71], [8.89, 4.34, 2.77], [3.67, 10.3, 3.58], [1.08, 6.77, 5.59], [5.37, 0.04, 1.4], [2.55, 7.49, 2.84], [6.31, 3.43, 8.57], [3.31, 2.27, 7.91], [2.26, 0.11, 5.8], [2.1, 2.45, 1.9], [8.82, 10.69, 5.54], [4.9, 0.09, 5.94], [6.61, 10.63, 3.96], [2.92, 4.08, 3.87], [0.73, 9.26, 1.31], [9.26, 7.87, 5.58], [0.33, 9.02, 3.91], [5.89, 7.52, 1.3], [9.17, 8.4, 8.29], [7.15, 8.93, 10.08], [10.75, 1.54, 1.36], [8.01, 3.12, 5.11], [1.05, 1.91, 4.25], [5.07, 8.76, 8.64], [0.69, 4.4, 2.08], [10.52, 4.81, 7.15], [0.99, 8.27, 9.77], [5.19, 3.84, 6.07], [7.33, 6.76, 3.65], [10.48, 10.82, 10.29], [3.01, 6.81, 8.81], [4.92, 6.53, 6.96], [9.41, 2.91, 8.87], [4.52, 0.5, 9.75], [0.25, 4.24, 4.76], [9.03, 5.74, 9.23], [9.04, 0.28, 8.27], [0.98, 2.16, 9.88], [1.15, 5.1, 9.53], [6.07, 6.29, 9.67], [7.15, 9.62, 7.06], [9.01, 0.73, 2.9], [2.49, 0.1, 0.46], [6.95, 1.51, 6.88]], "Ti": [[0.74, 7.81, 2.44], [0.7, 2.91, 0.67], [2.98, 1.61, 9.51], [6.8, 6.1, 2.11], [10.32, 4.54, 8.93], [9.99, 5.3, 1.69], [3.93, 7.85, 7.66], [6.77, 0.02, 5.87], [1.75, 6.59, 10.26], [5.71, 7.94, 10.31], [9.21, 0.43, 1.08], [3.94, 7.21, 1.64], [6.8, 3.49, 6.71], [1.21, 9.99, 10.38]]}}, "density": {"method": "The volume that VASP's r²SCAN+rVV10 gave after the learned potential's quench.", "known_error": "It was 4% from the measured density (root mean square) in 45 oxide glasses and dense films.", "g_per_cm3": 4.73}, "thermal_conductivity": {"method": "Calculated by the harmonic theory of Allen and Feldman, in r²SCAN+rVV10 without spin, by our plane-wave PAW DFT code. That relaxed the cell's atoms again at its volume, to 0.003 eV/Å, and found its force constants by perturbation theory, at 500 eV and Γ. They were interpolated to 4×4×4 wavevectors, with the long-ranged forces of the Born charges. A mode's diffusivity sums its couplings to the others by the heat flux, and we gave that sum's delta function a Gaussian's standard deviation of 1.1 meV, which is four spacings of the lower half of the modes. The modes have Bose–Einstein statistics, and the structure is frozen at every temperature. Anharmonicity, the long free paths of sound waves, any electrons' heat and a film's interfaces are left out.", "known_error": "It usually reads low, and it failed its check on films. For about 55 bulk oxide glasses at room temperature, it gave a median 0.8 of the measured value, and 0.65 to 1.1 for eight in ten. About a quarter of those were measured as diffusivities, which we multiplied by our own heat capacities. For 19 oxide and nitride films the median was 0.8 too, but that range was 0.5 to 1.6, and it predicted the changes between one laboratory's films no better than assuming none. In–Zn and In–Ga–Zn oxides read 0.45 to 0.75, and no oxide of Hf or Zr could be checked. Other temperatures are nearly unchecked, and the cold values can be much lower still, as Si₃N₄'s was at 100 K.", "cautions": ["Some of these results are doubtful; see the notes after them."], "at_300_k_w_per_m_k": 0.857, "along_x_y_and_z_at_300_k_w_per_m_k": [0.803, 0.873, 0.895], "by_temperature_w_per_m_k": {"100 K": 0.418, "150 K": 0.584, "200 K": 0.706, "250 K": 0.794, "300 K": 0.857, "400 K": 0.938, "500 K": 0.983, "600 K": 1.01}, "notes_on_the_results": {"cautions": ["In this cell, some interpolated modes away from Γ are imaginary, and are left out.", "In this cell, halving or doubling the Gaussian changes the value at 100 K by 10%."]}}, "dielectric_response": {"method": "Perturbation theory in r²SCAN+rVV10 by our DFT code, on a shifted 2×2×2 mesh, with the ions' part from the harmonic modes at Γ. One soft mode can dominate that part in a cell.", "known_error": "These weren't themselves checked against measurements. In 356 oxide cells both constants were a median 2% above those of a method in VASP, whose static constant erred by about 25% against measured oxides. That one was 1.6 to 1.8 times too high for five of nine films with much La or Zr, and only 0.4 to 0.6 of the four highest measured constants, those of Nb₂O₅, SrTa₂O₆, LaLuO₃ and a bismuth borate.", "electronic_dielectric_constant": 4.13, "static_dielectric_constant": 19.2, "mean_born_charges_e": {"Al": 2.88, "La": 4.22, "O": -2.34, "Ti": 4.41}}, "run_times": ["r²SCAN+rVV10 relaxation, perturbation theory with a field and Allen–Feldman sums in our DFT code (97 atoms): 470 s on 16 vCPUs (AMD EPYC)."]}